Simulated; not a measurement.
{"formula": "La2AcO4Br", "space_group": "P4/mmm", "property": "refractive index and optical absorption", "method": {"name": "r²SCAN by independent particles, moved to HSE06's gap, without excitons, local fields, phonons or spin–orbit coupling", "program": "dft", "known_error": "In our tests on 54 crystals with direct gaps over 1.2 eV, it missed the refractive index measured below the gap by 3% on average, while Abbe numbers were about a quarter too high, and absorption near the edge was often only half the measured."}, "notes": ["r²SCAN misplaces the f levels of La, so the transitions from or to them are unreliable.", "The onsets share the error of HSE06's gap. In our tests on 150 semiconductors to which it gave 1 to 4 eV, HSE06 missed the measured gap by 0.3 eV on average, and was up to about 1 eV too narrow in ionic ones.", "The remaining notes are on the crystal's structure and ground state.", "The gap in r²SCAN is typically 20 to 30% too narrow, by our tests."], "caution": "Some of these results are doubtful; see the notes after them.", "structure": {"cell": {"a": 4.156, "c": 9.654}, "sites": [["La", "2g", 0, 0, 0.2669], ["Ac", "1c", 0.5, 0.5, 0], ["O", "4i", 0, 0.5, 0.1621], ["Br", "1d", 0.5, 0.5, 0.5]], "relaxed_in": "r²SCAN", "starting_structure": "a calculated one from the Alexandria database"}, "values": {"refractive_index_at_long_wavelengths": 1.99, "electronic_permittivity": 3.94, "refractive_index_at_589_nm": 2.03, "refractive_index_at_589_nm_by_polarisation": {"across c": 2.06, "along c": 1.96}, "birefringence_at_long_wavelengths": 0.093, "birefringence_at_589_nm": 0.103, "abbe_number": 31, "onset_of_direct_absorption_at_1_per_μm_eV": 4.16, "onset_above_band_gap_eV": 0.4, "onset_of_direct_absorption_at_10_per_μm_eV": 5.55, "direct_absorption_at_589_nm_per_μm": 0, "efficiency_of_an_ideal_solar_cell_0.5_μm_thick_by_direct_absorption_percent": 0.0}, "ground_state": {"method": "r²SCAN", "program": "dft", "energy_above_hull_meV_per_atom": 44, "magnetic_order": "none"}, "notes_on_the_results": {"notes": ["Every transition is moved up by 0.62 eV, which makes the least direct gap 4.07 eV, as in HSE06. The band gap in HSE06 is 3.77 eV, and without phonons nothing is absorbed between the two.", "The transition across r²SCAN's least direct gap, at Γ, is weak: its Kane energy 2|p|²/m is 0.53 eV, as a mean over polarisations (0.79 across c and 0.00 along c). That is summed over the 2 transitions within about 0.03 eV of the lowest. The first transition at that point whose mean Kane energy is 1 eV or more lies 0.91 eV higher.", "Some polarisation reaches 1 per μm at 4.13 eV, and at 4.84 eV all of them do, a spread of 0.71 eV. By axis, it is first reached at 4.13 eV across c and 4.84 eV along c. In between, the strongest absorption falls back to 1.2 per μm, at 4.36 eV.", "Up to 11 eV, the mean ε₂, smoothed by 0.1 eV, has peaks of 6.1 at 6.8 eV, 4.9 at 7.4 eV and 6.0 at 10.4 eV.", "Spin–orbit coupling, which is left out, narrows the least direct gap by 0.14 eV, and may move the onsets by as much."]}, "run_times": {"this_property": ["HSE06 single point with band energies (8 atoms, 36 k-points, bands at 6 k-points): 18 s on 16 vCPUs (Intel Xeon).", "r²SCAN single point with independent-particle optics, 2 runs (8 atoms, 100 k-points): 14 s (1 k-point for the optics, 52 empty bands) and 4.5 min (69 empty bands, k·p interpolation between the k-points) on 4 vCPUs (Intel Xeon).", "Together these used 24 vCPU-minutes."]}}